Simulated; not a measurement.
{"material": "amorphous SiO₂/largely crystalline HfO₂ with an oxide layer of 75% Ti and 25% Mg", "family": "dipole layers between amorphous silica and largely crystalline hafnia", "design": {"dopant": "Mg", "codopant": "Ti", "share": 75}, "added_cations_1e14_per_cm2": {"Mg": 1.81, "Ti": 5.44}, "method": "Learned potentials made this structure. NEP89 quenched the two films, and PET-MAD relaxed them, and then, with every mass set to 25 u, melted the middle of the stack at 5000 K, held it at 3200 K for 4.5 ps, cooled it to 1400 K in 9 ps and then to 100 K, and relaxed it. r²SCAN at 500 eV (PAW, Γ point, dipole correction) then relaxed it for up to 12 steps, towards 0.12 eV/Å. Atoms tagged 0 stayed where the potentials put them, and those tagged 2 moved as one body. The undoped stacks' and crystalline oxides' values were calculated beforehand in the DFT code, with the same PAW files. A threshold shift is the vacuum step of a blank, which is the same stack with a layer of HfO₂, less this stack's.", "check_against_measurements": "This method missed its check: for six elements, differences between mean shifts were 0.32 V off, where 0.25 was allowed and predicting no change gives 0.44. That supports a large change's direction, and not its size. The other quantities are unchecked. Measured with Ti alone, in other stacks: about +0.25 V for 1 nm of its oxide (Maeng et al., Applied Physics Letters 96, 082905, 2010).", "limits": "There is no silicon channel, gate metal or fixed charge, and the layer was put at the interface by hand. The potentials have no explicit long-range electrostatics. PET-MAD's energies favour large dipoles more than r²SCAN's do, so it probably exaggerates differences between layers. The slab's free faces can set its gap. The melt's height is fixed by an assumed volume for each oxide, which the added thickness mostly repeats.", "note": "This is one small glass. Its step scatters from glass to glass by 0.6 to 1.2 V, depending on the layer, so only the mean of many is a prediction. A state's shares are as the DFT code divides it among the atoms, and another division would give other shares.", "zero_of_the_shifts": "The blank only adds HfO₂ to HfO₂, which should shift nothing, yet its vacuum step lies 0.26 ± 0.05 V from that of the stack with no layer, for an unknown cause. So the zero of these shifts is unsure by about that much, and those from the blank were mostly more negative than the measured ones. This layer's mean shift is negative from the blank and positive from the stack with no layer, so the calculation doesn't show which way it moves a threshold.", "threshold_shift_of_all_cells_V": {"mean": -0.209, "standard_error": 0.064, "cells": 125, "mean_from_the_stack_with_no_layer": 0.057}, "r2SCAN": {"vacuum_step_hafnia_less_silica_eV": -1.678, "slab_gap_eV": 2.69, "highest_filled_state_shares": {"O": 0.94, "Si": 0.03, "Hf": 0.0, "Ti": 0.01, "Mg": 0.01}, "lowest_empty_state_shares": {"O": 0.23, "Si": 0.01, "Hf": 0.01, "Ti": 0.75, "Mg": 0.0}, "threshold_shift_V": -0.002, "largest_force_left_eV_per_angstrom": 0.343, "dopants": {"Mg": {"effective_coordination_number": 4.57, "oxygen_bond_angstrom": 2.072, "share_of_its_oxygens_on_Si": 0.33, "share_of_its_oxygens_on_Hf": 0.44}, "Ti": {"effective_coordination_number": 4.06, "oxygen_bond_angstrom": 1.849, "share_of_its_oxygens_on_Si": 0.45, "share_of_its_oxygens_on_Hf": 0.32}}, "Si_O_Si_bridges": 41, "oxygens_on_one_Si": 14, "O_O_bonds": 0}, "structure_from_the_learned_potentials": {"cell_angstrom": [10.5, 10.5, 29.0], "elements": "O O Si O O Si O Si Si O O O Si O O O O O O O O O O Si O O O O O Si Si O Si Si O O O O Si O O O O Si Si O Si Si Si O O Si Si O Si O O O Si O O O Si O Si O O Si O O O Si O O Hf O O O Hf O Hf O O O O O O Hf O O Hf O O O O O Hf O Hf O Hf O Hf O Hf Hf O Hf Hf Hf O Hf O O Hf O O Hf O Hf O Hf O O O O O O O O Hf Hf O Hf O O O O Hf O Hf O O O Ti O O O O Mg Mg O Ti O Ti O O O O O Ti O Ti O O Ti", "tags": "1011100100000111101111000110011001011110001000101000001011010010000110101212212112111221121111211222112222122221212121221122122111121112222112121111111111111111111111", "positions_angstrom": [[7.076, 7.569, 11.743], [4.267, 9.809, 8.887], [4.286, 1.77, 11.173], [1.499, 4.216, 11.948], [5.806, 1.351, 10.73], [1.011, 0.326, 6.84], [6.202, 9.382, 6.966], [7.097, 0.845, 11.628], [4.406, 6.244, 7.308], [1.91, 1.123, 5.738], [3.037, 5.492, 7.699], [6.726, 3.792, 5.279], [10.164, 8.204, 6.727], [0.891, 6.169, 10.227], [0.022, 8.939, 12.307], [2.477, 7.867, 12.557], [9.683, 4.101, 10.66], [7.624, 4.59, 7.697], [2.068, 9.538, 10.598], [5.582, 0.82, 20.016], [6.786, 2.336, 15.038], [3.203, 1.318, 10.045], [8.337, 10.475, 7.957], [10.288, 6.881, 9.268], [7.386, 8.302, 9.006], [1.649, 3.862, 9.362], [7.819, 9.974, 11.041], [5.408, 3.419, 7.56], [9.9, 5.67, 8.262], [1.618, 9.185, 12.133], [6.216, 0.806, 14.678], [10.489, 1.35, 7.545], [3.357, 1.663, 6.265], [0.779, 4.561, 10.547], [8.288, 2.269, 6.625], [5.187, 7.705, 13.539], [6.9, 4.005, 10.013], [8.71, 7.514, 16.373], [7.884, 8.354, 10.57], [9.252, 4.658, 5.775], [2.946, 2.609, 7.546], [0.332, 9.541, 6.114], [0.845, 2.957, 17.855], [2.288, 4.052, 7.874], [7.985, 3.82, 6.307], [8.599, 2.178, 9.261], [8.317, 3.224, 10.436], [4.647, 9.438, 7.346], [2.821, 10.36, 9.422], [0.233, 6.815, 6.092], [1.908, 10.267, 8.064], [6.268, 4.406, 8.55], [8.918, 1.454, 7.863], [4.84, 5.424, 5.943], [2.903, 3.952, 12.737], [10.433, 8.205, 8.341], [4.07, 0.891, 12.501], [7.149, 6.034, 14.129], [7.622, 9.087, 7.62], [9.234, 7.453, 10.392], [4.16, 0.255, 6.493], [5.475, 5.844, 8.517], [6.513, 3.151, 16.455], [4.175, 7.852, 7.099], [10.364, 5.351, 6.73], [8.543, 8.26, 6.567], [1.026, 4.237, 6.873], [6.809, 7.372, 13.363], [5.958, 7.691, 16.402], [4.233, 2.712, 5.349], [8.022, 2.217, 11.692], [5.255, 3.833, 5.964], [0.582, 9.274, 17.869], [6.703, 0.734, 23.661], [7.146, 2.411, 19.653], [6.706, 4.233, 23.671], [1.452, 0.732, 23.662], [0.41, 7.776, 20.018], [2.747, 9.474, 23.292], [7.9, 3.975, 16.575], [7.065, 5.931, 19.672], [9.473, 2.482, 21.902], [3.194, 9.504, 17.811], [3.482, 2.502, 18.087], [9.296, 0.596, 13.799], [9.145, 7.734, 23.714], [6.751, 5.98, 21.709], [4.387, 4.399, 18.272], [2.894, 4.307, 19.801], [6.748, 9.483, 21.704], [1.813, 6.058, 19.541], [0.423, 0.721, 19.883], [5.755, 5.984, 18.198], [8.82, 2.377, 18.44], [6.752, 2.49, 21.707], [4.663, 0.697, 15.096], [9.615, 4.241, 18.434], [1.5, 5.978, 21.709], [2.75, 2.477, 23.295], [6.704, 7.735, 23.663], [7.016, 9.414, 19.64], [9.952, 1.101, 16.475], [7.999, 9.48, 23.288], [4.22, 9.476, 21.902], [0.086, 0.731, 22.188], [8.0, 2.48, 23.292], [5.71, 9.555, 18.116], [8.0, 5.98, 23.294], [2.749, 5.975, 23.297], [0.085, 7.73, 22.188], [3.893, 7.728, 23.719], [4.415, 0.695, 18.336], [3.898, 4.226, 23.721], [8.163, 4.201, 19.943], [5.334, 7.728, 22.191], [2.982, 7.776, 19.701], [4.222, 5.978, 21.908], [9.575, 0.531, 18.373], [1.452, 7.727, 23.664], [0.089, 4.231, 22.192], [6.18, 2.15, 17.775], [1.831, 9.424, 19.545], [9.144, 0.728, 23.713], [9.471, 9.482, 21.896], [8.372, 9.426, 17.956], [3.892, 0.722, 23.715], [1.502, 2.487, 21.708], [2.814, 8.068, 15.374], [0.363, 4.189, 20.057], [2.071, 0.655, 15.759], [4.562, 7.719, 18.177], [5.339, 4.23, 22.196], [0.424, 5.985, 18.086], [1.913, 2.556, 19.575], [8.178, 7.715, 19.799], [4.225, 2.48, 21.908], [1.498, 9.478, 21.705], [9.148, 4.229, 23.715], [5.334, 0.728, 22.189], [5.611, 7.754, 20.011], [9.579, 7.592, 18.254], [1.455, 4.23, 23.67], [8.131, 0.583, 19.913], [9.472, 5.98, 21.905], [0.887, 2.176, 16.13], [6.587, 0.544, 13.138], [7.753, 8.57, 14.114], [5.626, 4.093, 19.942], [3.253, 6.045, 17.943], [8.874, 2.111, 14.964], [7.364, 5.893, 16.066], [0.029, 3.181, 15.072], [3.503, 7.156, 13.831], [0.224, 9.058, 15.187], [7.363, 8.739, 16.191], [1.926, 10.328, 13.244], [8.439, 5.88, 18.162], [2.93, 0.69, 19.743], [3.373, 5.334, 13.453], [5.224, 4.098, 16.418], [3.118, 0.995, 14.005], [3.981, 3.317, 11.635], [1.706, 9.332, 16.117], [2.682, 2.776, 13.883], [7.131, 0.008, 15.727], [9.534, 9.424, 13.787]]}, "structure_after_r2SCAN": {"cell_angstrom": [10.5, 10.5, 29.0], "elements": "O O Si O O Si O Si Si O O O Si O O O O O O O O O O Si O O O O O Si Si O Si Si O O O O Si O O O O Si Si O Si Si Si O O Si Si O Si O O O Si O O O Si O Si O O Si O O O Si O O Hf O O O Hf O Hf O O O O O O Hf O O Hf O O O O O Hf O Hf O Hf O Hf O Hf Hf O Hf Hf Hf O Hf O O Hf O O Hf O Hf O Hf O O O O O O O O Hf Hf O Hf O O O O Hf O Hf O O O Ti O O O O Mg Mg O Ti O Ti O O O O O Ti O Ti O O Ti", "tags": "1011100100000111101111000110011001011110001000101000001011010010000110101212212112111221121111211222112222122221212121221122122111121112222112121111111111111111111111", "positions_angstrom": [[6.968, 7.557, 11.552], [4.267, 9.809, 8.887], [4.309, 1.7, 11.089], [1.514, 4.117, 11.935], [5.821, 1.302, 10.607], [1.011, 0.326, 6.84], [6.202, 9.382, 6.966], [7.136, 0.812, 11.482], [4.406, 6.244, 7.308], [1.91, 1.123, 5.738], [3.037, 5.492, 7.699], [6.726, 3.792, 5.279], [10.164, 8.204, 6.727], [0.886, 6.149, 10.228], [0.129, 9.012, 12.176], [2.397, 7.546, 12.338], [9.688, 4.09, 10.669], [7.624, 4.59, 7.697], [2.202, 9.556, 10.649], [5.954, 0.691, 19.493], [6.992, 2.287, 14.59], [3.203, 1.35, 9.961], [8.337, 10.475, 7.957], [10.288, 6.881, 9.268], [7.386, 8.302, 9.006], [1.657, 3.855, 9.363], [7.942, 9.965, 10.961], [5.408, 3.419, 7.56], [9.9, 5.67, 8.262], [1.736, 9.009, 12.108], [6.478, 0.734, 14.46], [10.489, 1.35, 7.545], [3.357, 1.663, 6.265], [0.786, 4.539, 10.548], [8.288, 2.269, 6.625], [5.092, 7.634, 13.29], [6.896, 4.008, 10.011], [8.573, 7.398, 16.079], [7.905, 8.342, 10.519], [9.252, 4.658, 5.775], [2.946, 2.609, 7.546], [0.332, 9.541, 6.114], [1.241, 2.904, 17.37], [2.288, 4.052, 7.874], [7.985, 3.82, 6.307], [8.599, 2.178, 9.261], [8.315, 3.237, 10.424], [4.647, 9.438, 7.346], [2.833, 10.367, 9.404], [0.233, 6.815, 6.092], [1.908, 10.267, 8.064], [6.268, 4.406, 8.55], [8.918, 1.454, 7.863], [4.84, 5.424, 5.943], [2.895, 3.786, 12.726], [10.433, 8.205, 8.341], [4.042, 0.743, 12.358], [7.085, 5.939, 13.82], [7.622, 9.087, 7.62], [9.25, 7.439, 10.402], [4.16, 0.255, 6.493], [5.475, 5.844, 8.517], [6.752, 3.126, 15.987], [4.175, 7.852, 7.099], [10.364, 5.351, 6.73], [8.543, 8.26, 6.567], [1.026, 4.237, 6.873], [6.723, 7.316, 13.154], [5.861, 7.693, 15.882], [4.233, 2.712, 5.349], [7.99, 2.207, 11.653], [5.255, 3.833, 5.964], [0.944, 9.218, 17.38], [7.051, 0.641, 23.153], [7.521, 2.32, 19.15], [7.054, 4.14, 23.162], [1.8, 0.639, 23.153], [0.716, 7.694, 19.506], [3.095, 9.381, 22.784], [8.132, 3.937, 16.078], [7.431, 5.828, 19.173], [9.821, 2.389, 21.394], [3.653, 9.375, 17.434], [3.861, 2.415, 17.632], [9.382, 0.667, 13.457], [9.492, 7.641, 23.205], [7.099, 5.887, 21.201], [4.739, 4.309, 17.835], [3.24, 4.217, 19.32], [7.096, 9.391, 21.196], [2.132, 5.964, 19.044], [0.794, 0.662, 19.368], [6.218, 5.865, 17.596], [9.146, 2.308, 17.875], [7.1, 2.397, 21.199], [4.96, 0.624, 15.058], [9.994, 4.146, 17.939], [1.848, 5.885, 21.201], [3.098, 2.385, 22.787], [7.052, 7.642, 23.154], [7.424, 9.364, 19.159], [10.33, 1.13, 15.937], [8.347, 9.387, 22.779], [4.568, 9.383, 21.394], [0.434, 0.639, 21.679], [8.348, 2.387, 22.783], [6.217, 9.476, 17.554], [8.348, 5.888, 22.786], [3.096, 5.883, 22.788], [0.433, 7.638, 21.68], [4.241, 7.635, 23.211], [4.772, 0.597, 17.808], [4.246, 4.133, 23.213], [8.519, 4.08, 19.458], [5.682, 7.635, 21.683], [3.279, 7.664, 19.285], [4.57, 5.885, 21.4], [9.969, 0.49, 17.835], [1.799, 7.635, 23.156], [0.436, 4.138, 21.684], [6.487, 2.128, 17.304], [2.204, 9.339, 19.052], [9.492, 0.635, 23.204], [9.819, 9.389, 21.388], [8.802, 9.39, 17.524], [4.24, 0.63, 23.206], [1.85, 2.395, 21.2], [2.734, 7.79, 15.155], [0.715, 4.119, 19.556], [2.346, 0.56, 15.61], [4.839, 7.644, 17.724], [5.687, 4.137, 21.687], [0.798, 5.928, 17.548], [2.294, 2.447, 19.084], [8.519, 7.633, 19.31], [4.572, 2.388, 21.4], [1.846, 9.386, 21.197], [9.496, 4.136, 23.207], [5.682, 0.635, 21.681], [5.958, 7.664, 19.492], [9.885, 7.511, 17.762], [1.803, 4.138, 23.161], [8.531, 0.543, 19.432], [9.82, 5.888, 21.397], [1.218, 2.296, 15.598], [6.561, 0.364, 12.919], [7.683, 8.521, 13.851], [5.98, 4.052, 19.469], [3.636, 5.96, 17.51], [9.103, 2.253, 14.641], [7.269, 5.816, 15.752], [0.202, 3.404, 14.79], [3.478, 6.954, 13.654], [0.077, 8.968, 14.89], [7.358, 8.709, 15.937], [2.243, 9.856, 13.455], [8.869, 5.766, 17.768], [3.303, 0.603, 19.259], [3.399, 5.113, 13.495], [5.447, 4.039, 15.915], [3.367, 0.792, 14.002], [4.01, 3.206, 11.655], [1.708, 9.24, 15.53], [2.661, 2.562, 13.868], [7.529, 0.01, 15.419], [9.433, 9.473, 13.498]]}, "run_times": ["melt and quench of 2 cells with the learned potential PET-MAD, 64 runs (166 atoms): 2,293 to 5,733 s each on 4 vCPUs (AMD EPYC, Intel Xeon).", "r²SCAN relaxation, 127 runs (166 atoms): 90 to 1,188 s each on 16 vCPUs (AMD EPYC, Intel Xeon).", "HSE06 single point, 4 runs (166 atoms): 429 to 590 s each on 16 vCPUs (AMD EPYC)."]}